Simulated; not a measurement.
{"formula": "Ni6ZnGa", "space_group": "P4/mmm", "property": "magnetic ground state among collinear orders", "method": {"name": "r²SCAN", "program": "dft", "known_error": "On metals of V to Ni other than oxides and halides in our tests, it told rightly whether a magnet has a net moment or is an antiferromagnet in 82 of 96, made strong magnets' net moments 14% too large on average, and gave moments to 13 of 22 that have no magnetic order. Its competing phases and elements may have used any of our builds. Put on one zero, their energies agreed within 0.13 meV per atom in nine of ten, but about one magnetic run in fifty ended in another state."}, "notes": ["The moments are spins alone, and a site's is that within a sphere whose radius is about 0.4 of its atom's shortest bond.", "A label such as Ni1 counts that element's sites, in the structure's order.", "Moments that are too large can reverse the polarisation's sign, as they do in iron.", "In our tests r²SCAN made most magnetic metals' net moments too large, a few by over half. A weak moment can be several times too large, and even a large one may not be real."], "caution": "Some of these results are doubtful; see the notes after them.", "values": {"magnetic_order": "ferromagnetic", "kind_of_order_is_decided_in_this_method": true, "net_moment_μB_per_formula_unit": 2.4, "magnetisation_T": 0.32, "site_moments_μB": {"Ni1": 0.52, "Ni2": 0.41, "Ni3": 0.45}, "spin_polarisation_at_fermi_level_percent": -59, "list_of_orders": [{"order": "parallel spins", "energy_meV_per_magnetic_atom": 0}, {"order": "spins opposed in all of the Ni2–Ni2 pairs at 3.54 Å (0.2 μB on only 1/6 of the Ni)", "energy_meV_per_magnetic_atom": 39}, {"order": "spins opposed in half of the Ni2–Ni3 pairs at 2.50 Å, all of the Ni1–Ni2 pairs at 3.53 Å and none of the Ni2–Ni2 pairs at 3.54 Å (0.2 μB on only 2/3 of the Ni)", "energy_meV_per_magnetic_atom": 40}]}, "structure": {"cell": {"a": 3.54, "c": 7.058}, "sites": [["Ni", "1a", 0, 0, 0], ["Ni", "1b", 0, 0, 0.5], ["Ni", "4i", 0, 0.5, 0.2504], ["Zn", "1c", 0.5, 0.5, 0], ["Ga", "1d", 0.5, 0.5, 0.5]], "relaxed_in": "r²SCAN", "starting_structure": "a calculated one from the Alexandria database"}, "ground_state": {"method": "r²SCAN", "program": "dft", "energy_above_hull_meV_per_atom": 13}, "notes_on_the_results": {"notes": ["By their coarse meshes of k-points, the list's energies can be several meV off.", "The polarisation is averaged over about 0.1 eV, and is negative since it favours the minority spin.", "This is the lowest state found from 16 collinear starts. The list's distances and energies, per Ni, are from rougher runs with fewer k-points, on the structure relaxed from parallel spins. With the full k-points, and relaxed only where that promised a gain, the best other state lies 41 meV per Ni higher. The list leaves out further states, from +40 up."]}}